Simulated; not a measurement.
{"formula": "Cs2RbTiCl6", "space_group": "C2/m", "property": "relaxed structure and formation energy", "method": {"name": "r²SCAN+U+rVV10 (U = 1.4 eV on Ti)", "program": "dft", "known_error": "On oxides and halides with a U in our tests, it missed measured formation enthalpies by 0.03 eV per atom and volumes by 2% on average. Its competing phases and elements may have used any of our builds. Put on one zero, their energies agreed within 0.13 meV per atom in nine of ten, but about one magnetic run in fifty ended in another state."}, "notes": ["A learned potential took the relaxation's first steps, and DFT finished it. No distortion of lower symmetry was looked for, except any that an order of spins or orbitals brings, so the crystal may be unstable against one.", "The hull is built from a list of measured and predicted phases of these elements, in the same method. Most of those were relaxed by a learned potential and then loosely by DFT, which in a few left the potential's cell as it was.", "The energies of the metals with a U, and of O₂, F₂ and Cl₂, each have a shift that is fitted to measured formation enthalpies.", "A label such as Cl1 counts that element's sites, in the structure's order.", "The crystal's structure is within 0.1 Å of space group I4/m.", "The formation energy is relative to bcc Cs, bcc Rb, Ti's fitted energy and Cl₂'s fitted energy.", "Our list of phases has no other structure of this formula, so none was compared.", "In our tests on five chlorides and bromides, the gap in r²SCAN with a U was up to 1.5 eV too narrow.", "r²SCAN+U+rVV10 can choose the wrong magnetic order, or give one to a crystal that really has none.", "A U can give moments to a compound with one d electron that really has none, as it does the metal SrVO₃, and VO₂, whose ions really pair.", "With a U, an order of the d orbitals can distort a crystal far more than it really does."], "caution": "Some of these results are doubtful; see the notes after them.", "values": {"formation_energy_eV_per_atom": -2.182, "energy_above_hull_meV_per_atom": 8, "band_gap_eV": 1.73, "gap_is_direct": true, "least_direct_gap_eV": 1.73, "density_g_per_cm3": 3.14, "volume_Å3_per_atom": 32.39, "magnetic_order": "ferromagnetic", "kind_of_order_is_decided_in_this_method": false, "net_moment_μB_per_formula_unit": 1.0, "dimensions_of_bonding": 3, "is_polar": false, "nearest_neighbours_Å": {"Ti–Cl": 2.42, "Rb–Cl": 3.08, "Cs–Cl": 3.53}, "neighbours": {"Cs": "12 Cl at 3.53 to 4.30 Å [distorted CsCl₁₂ cuboctahedron]", "Rb": "6 Cl (4 at 3.08 and 2 at 3.11 Å) [RbCl₆ octahedron]", "Ti": "6 Cl (2 at 2.42, 2 at 2.43 and 2 at 2.47 Å) [TiCl₆ octahedron]", "Cl1": "1 Ti at 2.47 Å, 1 Rb at 3.11 Å and 4 Cs (2 at 3.81 and 2 at 3.84 Å)", "Cl2": "1 Ti at 2.42 Å, 1 Rb at 3.08 Å and 4 Cs (2 at 3.53 and 2 at 4.30 Å)", "Cl3": "1 Ti at 2.43 Å, 1 Rb at 3.08 Å and 4 Cs (2 at 3.53 and 2 at 4.29 Å)"}, "lowest_mixture_of_other_formulas": [{"formula": "Cs3Ti2Cl9", "space_group": "Cmc2_1", "share_of_atoms": 0.7, "formation_energy_eV_per_atom": -2.166, "structure_is_from": "the Materials Project"}, {"formula": "RbCl", "space_group": "Pm-3m", "share_of_atoms": 0.2, "formation_energy_eV_per_atom": -2.226, "structure_is_from": "the Materials Project"}, {"formula": "CsCl", "space_group": "Pm-3m", "share_of_atoms": 0.1, "formation_energy_eV_per_atom": -2.285, "structure_is_from": "the Materials Project"}], "energy_above_that_mixture_meV_per_atom": 8}, "structure": {"cell": {"a": 10.766, "b": 11.156, "c": 7.595, "beta": 134.75}, "sites": [["Cs", "4g", 0, 0.2506, 0], ["Rb", "2c", 0, 0, 0.5], ["Ti", "2d", 0, 0.5, 0.5], ["Cl", "4h", 0, 0.2789, 0.5], ["Cl", "4i", 0.2295, 0, 0.3956], ["Cl", "4i", 0.3311, 0, 0.0611]], "relaxed_in": "r²SCAN+U+rVV10 (U = 1.4 eV on Ti)", "before_relaxation": {"source": "a calculated one from the Alexandria database", "space_group": "Fm-3m", "cell": {"a": 11.153}, "sites": [["Cs", "8c", 0.25, 0.25, 0.25], ["Rb", "4a", 0, 0, 0], ["Ti", "4b", 0.5, 0.5, 0.5], ["Cl", "24e", 0.2812, 0, 0]]}}, "notes_on_the_results": {"notes": ["Another state ties with parallel spins, which are shown by convention.", "The crystal's relaxation moved far from the starting structure.", "The crystal's relaxation began in space group Fm-3m with 10 atoms in the primitive cell, and didn't keep that symmetry.", "The RbCl in the mixture lies 5 meV per atom below its usual form, which is in space group Fm-3m (COD 9009736).", "The magnetic order is undecided, since the lowest states are too close to rank with confidence. The spins lie 7.6 Å or more apart and hardly couple, so they would be paramagnetic at all but the lowest temperatures.", "The gap depends on the order: in r²SCAN+U+rVV10 and on the same k-points, another state, with opposed spins and no net moment, has a gap that is 0.13 eV wider.", "Occupations of the d shells' natural orbitals, out of 1 for each spin, with U = 1.4 eV on Ti: Ti, majority 0.99, 0.26, 0.23, 0.10 × 2 and minority 0.23, 0.22, 0.09 × 2, 0.07.", "The electrons with a U may settle in several states, and this is the lowest that a search found in this cell. The orbitals with a U have less symmetry than the starting structure, and the atoms were free to follow.", "The band gap is direct, at the zone-boundary point k = (0, 1, 0). Both edges of the gap belong to the majority spin. Here k is in the reciprocal axes of the conventional cell."]}, "run_times": {"relaxation_and_ground_state": ["The learned potential PET-MAD, first guess at the structure, which DFT may not use (10 atoms): 20 s on 4 vCPUs (AMD EPYC).", "r²SCAN+U+rVV10 single point (10 atoms, 3×3×3 k-mesh, spin-polarised): 20 s on 4 vCPUs (AMD EPYC).", "r²SCAN+U+rVV10 search for the lowest filling of the orbitals, 3 runs (10 atoms, spin-polarised, light settings): from 12 s (12 k-points) to 4.8 min (2×2×2 k-mesh) on 4 vCPUs, summing to 8.0 min.", "r²SCAN+U+rVV10 single point, 9 runs (10 atoms, 3×3×3 k-mesh): from 7 s to 21 s (both of those: spin-polarised) on 4 vCPUs, summing to 95 s.", "r²SCAN+U+rVV10 single point, 10 runs (spin-polarised, light settings): from 7 s (10 atoms, 36 k-points) to 14 s (20 atoms, 18 k-points) on 16 vCPUs (Intel Xeon), summing to 99 s.", "r²SCAN+U+rVV10 relaxation (10 atoms, 3×3×3 k-mesh, spin-polarised, 5 steps): 22 s on 4 vCPUs (Intel Xeon).", "r²SCAN+U+rVV10 relaxation, 5 runs (spin-polarised): from 12 s (10 atoms, 3×3×3 k-mesh, 5 steps) to 61 s (10 atoms, 3×3×3 k-mesh, 13 steps) on 16 vCPUs, summing to 2.4 min.", "r²SCAN+U+rVV10 single point with band energies, 3 runs (10 atoms, 144 k-points, spin-polarised): from 15 s (bands at 155 k-points) to 23 s (bands at 24 k-points) on 16 vCPUs, summing to 56 s.", "Together these used 2.0 vCPU-hours."]}}